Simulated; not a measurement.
{"film": "amorphous Ga–Zn oxide (Ga:Zn = 1:2)", "defect": "one added H", "method": "Plane-wave PAW DFT in VASP 6.6.1, with the potentials In_d, Ga_d_GW, Zn, O and H, at 450 eV, in a periodic amorphous cell of about 72 metal atoms, made self-consistent at the one k-point (¼, ¼, ¼). Each run begins with a rough one in PBEsol, which in a charged cell gives a BRMIX warning, as it starts from neutral atoms. Every run is a single point at a structure that r²SCAN relaxed in our DFT code, in a cell that a learned potential had quenched. A defect's structure is a minimum from a search about one site. It needn't be the lowest there, nor its charge the stable one. The cell has one defect for about 100 O, and a uniform background cancels any charge. Its O are matched to the perfect film's by the least movement, which also names any vacant site, and a distance from the defect is from the nearest of that site and its H. The O K edge is the absorption of X-rays by one O's 1s electron, in the dipole approximation, as the mean of three polarisations. The cell is made self-consistent, without spin, with a whole 1s electron or half of one taken from that O and from the cell, in the meta-GGA r²SCAN or LAK. With that density held, the empty levels are found at four special k-points. A line's energy is its level, plus the cost in total energy of the whole hole in the same functional, plus one constant for each method, which puts crystalline ZnO's highest peak at 537.6 eV, the median of seven published spectra, which span 1.1 eV. Lines are Gaussians, 1 eV wide at half height, and there are no vibrations or excitations of a second electron. Everything is for 528 to 548 eV. The edge is where the cross-section first reaches 0.25 Mb, the mean energy is weighted by it, and a peak is a maximum that stands out by 3% of the highest. An initial-state shift is the depth of r²SCAN's 1s level with no hole, less the mean in the perfect cell. For that, the levels of the half of the atoms that lie furthest from the defect are aligned with the perfect cell's. The O is the hydroxyl's, or at a vacancy the one within 4 Å whose level the vacancy changes most, up or down. It's compared with the O at the same site of the perfect film. A film's spectrum would be the mean over all its O. The initial-state shifts aren't corrected for the charged defect's periodic images or background. In, Ga and Zn count as bonded to O within 2.65, 2.35 and 2.5 Å, and to H within 2.45, 2.2 and 2.25, and H to O within 1.3.", "film's_making": "The film is modelled by 7 cubic, periodic and stoichiometric cells of 156 atoms, with no surface and no hydrogen of their own. A learned potential cooled each from a melt, at 30 K/ps from 1,900 to 700 K, at no pressure. Most compositions were cooled more slowly, but those like this one then tend to crystallise. 1 more of this film's cells was dropped for beginning to crystallise. r²SCAN relaxed the cells to zero pressure, though a cube keeps a shear stress of about 1 GPa, and aged them: it put a vacancy (neutral, and +2) or a proton at each O, or a hydride beside each metal atom, relaxed, undid that and relaxed again, and kept any form that was over 0.04 eV lower with no O–O or metal–metal bond. A wider search can still find lower ones. A sputtered or ALD film isn't made so, and its structure may differ.", "known_errors": "At three sites in r²SCAN with a whole hole, a 3×3×3 mesh in place of the four k-points changed the cross-section by 1% on average, and moved the edge and peaks by at most 0.1 eV, though a faint peak can come or go. No larger cell was tried, and no second code has repeated a spectrum.", "lab_check": "Six measured peaks of crystalline β-Ga₂O₃, In₂O₃ and Mg(OH)₂ were compared with our nearest ones. On the scale that we had fixed beforehand, from the highest peaks of ZnO and MgO, r²SCAN's with a whole hole were 1.0 eV off on average, or 30% of the peaks' spacing, which misses our bar of 15%. That matched different peaks of MgO, so after seeing the spectra we set the scale here on ZnO alone. On it the miss is 0.5 eV (15%) with a whole hole in either functional, which is no fresh test. Half a hole does as well on the oxides, but gives no separate first peak in the hydroxide. The heights weren't checked, and we found no measured spectrum of a film like these or of a defect.", "series": "O K edges: added H atoms in amorphous Ga–Zn oxide (Ga:Zn = 1:2)", "cell": {"name": "cell 7, site 140", "atoms_with_no_defect": "Ga24 Zn48 O84", "side_Å": 12.62, "film's_density_g/cm³": 5.14}, "charge": "+1", "hydrogen_is": "a hydroxyl", "atoms_within_4_Å_of_the_defect_or_described_below,_by_their_numbers_in_this_cell,_xyz_in_Å": "H 156: 0.00 0.00 0.00; O 89: 0.51 -0.84 0.11; O 82: -0.72 1.63 -0.46; Zn 45: 2.09 -0.14 1.08; Zn 38: -0.81 -1.79 1.33; Zn 25: 1.53 -1.03 -1.60; O 143: 1.39 1.59 1.39; Ga 9: -0.77 1.16 -2.22; O 131: -2.26 -1.59 0.09; O 120: -0.68 -0.35 2.67; O 140: 0.73 0.27 -2.69; Zn 26: -0.28 1.49 2.41; Zn 24: 1.02 2.67 -0.21; Ga 0: -3.13 -0.17 -0.57; O 115: 3.17 -0.64 -0.52; O 113: -2.36 0.16 -2.28; Zn 37: -2.21 2.64 0.28; O 98: 0.22 -3.62 0.89; O 79: 2.72 2.35 -1.04; O 83: -3.62 1.25 0.63; O 99: -1.72 2.81 2.18", "about_this_form": ["The film doesn't go back once this defect is undone, so its changes include a lasting rearrangement."], "O": "atom 89", "is": "a hydroxyl's O", "neighbours_(and_how_many_O_each_metal_has)": "Zn at 1.99 Å (4 O), Zn at 2.01 Å (4 O), Zn at 2.03 Å (5 O); H at 0.985 Å", "from_the_defect_Å": 0.99, "in_the_perfect_film": "Zn at 1.93 Å (4 O), Zn at 1.97 Å (4 O), Zn at 2.02 Å (4 O), Ga at 2.07 Å (5 O)", "moved_from_there_Å": 1.22, "initial-state_shift_in_r²SCAN_eV": 0.13, "of_which_the_change_from_the_perfect_film_eV": 0.48, "absorption_in_the_perfect_film": {"cross-section_in_Mb_at_every_0.5_eV_from_528_eV": {"r²SCAN, whole hole": "0.00 0.00 0.00 0.00 0.00 0.01 0.03 0.08 0.18 0.32 0.53 0.83 1.14 1.22 1.00 0.86 0.84 0.85 0.80 0.71 0.59 0.59 0.64 0.63 0.62 0.60 0.53 0.48 0.46 0.42 0.39 0.39 0.37 0.33 0.30 0.30 0.33 0.38 0.43 0.46 0.46", "r²SCAN, half a hole": "0.00 0.00 0.00 0.00 0.01 0.03 0.07 0.12 0.19 0.29 0.47 0.79 1.10 1.09 0.96 0.96 1.04 1.06 1.00 0.84 0.74 0.78 0.82 0.80 0.78 0.74 0.70 0.65 0.58 0.52 0.49 0.48 0.43 0.37 0.35 0.36 0.39 0.46 0.50 0.49 0.48", "LAK, whole hole": "0.00 0.00 0.00 0.00 0.00 0.01 0.04 0.11 0.21 0.37 0.58 0.87 1.12 1.12 0.91 0.81 0.82 0.83 0.77 0.66 0.55 0.56 0.61 0.59 0.59 0.57 0.51 0.48 0.45 0.40 0.37 0.38 0.37 0.33 0.30 0.30 0.32 0.38 0.44 0.46 0.44"}, "peaks_in_eV_(and_Mb)": {"r²SCAN, whole hole": "534.3 (1.24), 539.1 (0.64)", "r²SCAN, half a hole": "534.2 (1.13), 536.4 (1.07), 539.0 (0.82)", "LAK, whole hole": "534.2 (1.16), 539.0 (0.61)"}, "edge_eV": {"r²SCAN, whole hole": 532.26, "r²SCAN, half a hole": 532.32, "LAK, whole hole": 532.13}, "mean_energy_eV": {"r²SCAN, whole hole": 538.69, "r²SCAN, half a hole": 538.92, "LAK, whole hole": 538.65}}, "absorption_with_the_defect": {"cross-section_in_Mb_at_every_0.5_eV_from_528_eV": {"r²SCAN, whole hole": "0.00 0.00 0.00 0.00 0.00 0.00 0.00 0.00 0.01 0.04 0.08 0.15 0.26 0.41 0.62 0.83 1.02 1.14 1.14 1.14 1.22 1.16 1.00 0.89 0.84 0.82 0.76 0.69 0.67 0.70 0.69 0.63 0.61 0.60 0.54 0.45 0.36 0.30 0.30 0.30 0.29", "r²SCAN, half a hole": "0.00 0.00 0.00 0.00 0.00 0.00 0.00 0.01 0.03 0.06 0.10 0.15 0.22 0.34 0.51 0.64 0.68 0.70 0.75 0.87 1.03 1.13 1.09 1.02 1.01 1.11 1.21 1.12 0.95 0.92 0.91 0.88 0.91 0.89 0.77 0.61 0.47 0.42 0.40 0.38 0.37", "LAK, whole hole": "0.00 0.00 0.00 0.00 0.00 0.00 0.00 0.00 0.01 0.04 0.08 0.15 0.26 0.43 0.64 0.82 1.02 1.16 1.15 1.11 1.14 1.08 0.97 0.88 0.81 0.79 0.74 0.67 0.64 0.66 0.67 0.62 0.60 0.61 0.55 0.46 0.37 0.31 0.30 0.30 0.29"}, "peaks_in_eV_(and_Mb)": {"r²SCAN, whole hole": "538.1 (1.23), 542.7 (0.70)", "r²SCAN, half a hole": "538.6 (1.13), 541.0 (1.22)", "LAK, whole hole": "536.7 (1.18)"}, "edge_eV": {"r²SCAN, whole hole": 533.97, "r²SCAN, half a hole": 534.13, "LAK, whole hole": 533.96}, "mean_energy_eV": {"r²SCAN, whole hole": 539.86, "r²SCAN, half a hole": 540.67, "LAK, whole hole": 539.86}}, "change_from_the_perfect_film_eV": {"edge": {"r²SCAN, whole hole": 1.71, "r²SCAN, half a hole": 1.81, "LAK, whole hole": 1.82}, "mean energy": {"r²SCAN, whole hole": 1.17, "r²SCAN, half a hole": 1.74, "LAK, whole hole": 1.21}}, "run_times": ["r²SCAN ground state, with core levels and field gradients, in VASP, 2 runs (156 to 157 atoms): 466 to 470 s each on 16 vCPUs (AMD EPYC, Intel Xeon).", "r²SCAN single point with a core hole, and its absorption at that density, in VASP, 2 runs (156 to 157 atoms): 1,169 to 1,476 s each on 16 vCPUs (AMD EPYC, Intel Xeon).", "r²SCAN single point with half a core hole, and its absorption at that density, in VASP, 2 runs (156 to 157 atoms): 1,811 to 1,921 s each on 16 vCPUs (AMD EPYC).", "LAK single point with a core hole, and its absorption at that density, in VASP, 2 runs (156 to 157 atoms): 1,391 to 2,045 s each on 16 vCPUs (AMD EPYC, Intel Xeon).", "LAK ground state, with core levels and field gradients, in VASP, 2 runs (156 to 157 atoms): 431 to 529 s each on 16 vCPUs (AMD EPYC)."]}